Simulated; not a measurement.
{"title": "Infrared bands before and after a step. SiCl₄(g) → SiCl₃* + Cl*, at two bonded surface atoms (bare Si and bare Si) on otherwise H-covered Si(110)", "sort": "dissociative adsorption", "process": "epitaxy on Si from the vapour, or its doping, pretreatment or contamination", "equation": "SiCl₄(g) → SiCl₃* + Cl*", "surface": "H-covered Si(110): unreconstructed. Each dangling bond bears H, except at the reacting site. The site is two bonded surface atoms (Si and Si), which are bare. What it costs to uncover a site isn't counted. In the equation, * marks a group on the surface.", "molecules": ["silicon tetrachloride"], "series": [{"series": "dissociative adsorption, as the reaction changes (crystal: Si; face: (110); cover of the other sites: H; at two bonded surface atoms (bare Si and bare Si))", "what_changes": "the reaction", "here": "SiCl₄(g) → SiCl₃* + Cl*"}, {"series": "dissociative adsorption, as the face changes (reaction: SiCl₄(g) → SiCl₃* + Cl*; crystal: Si; cover of the other sites: H)", "what_changes": "the face", "here": "(110), at two bonded surface atoms (bare Si and bare Si)"}, {"series": "dissociative adsorption, as the crystal changes (reaction: SiCl₄(g) → SiCl₃* + Cl*; face: (110); cover of the other sites: H; site: two bonded surface atoms)", "what_changes": "the crystal", "here": "Si, at two bonded surface atoms (bare Si and bare Si)"}, {"series": "dissociative adsorption, as the site changes (reaction: SiCl₄(g) → SiCl₃* + Cl*; crystal: Si; face: (110); cover of the other sites: H)", "what_changes": "the site", "here": "at two bonded surface atoms (bare Si and bare Si)"}], "method": {"structures": "The slab has 5 atomic layers, and was built at the bulk's r²SCAN+rVV10 lattice constants. Its lowest layer is held, as is the underside's ending of H. The top's reconstruction and cover were chosen, and weren't tested against others. A learned potential (or in a few steps a rule) proposed the step's product, and r²SCAN+rVV10 in our DFT code relaxed it and the surface before the step. Lower forms may exist. The periodic cell is 11.53 by 10.87 Å at 90°, with about 10 Å of vacuum along z. For this record each method relaxed all but the 24 held atoms again, in that same cell, by our quasi-Newton optimiser on VASP's forces, to 0.015 eV/Å unless a doubt says otherwise.", "dft": "Plane-wave PAW DFT in VASP 6.6.1, with a cutoff of 520 eV, a 2×2 mesh of k-points shifted from Γ by 0.5 and 0.5 of a step, Gaussian smearing of 0.02 eV, a dipole correction, and no spin unless a note says so. A value is r²SCAN+rVV10's unless it names another method.", "vibrations": "Each method's force constants are from central differences of its forces, at ±0.03 Å, or ±0.015 Å for an H on C, N, O, F or another H. Only the atoms whose positions are listed move: the added and the reacting groups, some other groups whose bond to H the step stretches, shortens or turns, and some of the atoms that hold them. The others are held in place, and atoms that a translation of the slab relates share their constants.", "bands": "A band gathers nearby modes with one assignment, and gives their summed intensity and their mean wavenumber, weighted by the intensities of r²SCAN+rVV10's modes. Another method's modes, and those with every moving H replaced by D, are matched by overlap, and left out where that is poor. Modes under 300 cm⁻¹ aren't given, nor the slab's own, nor most that are dark because like groups move out of phase. A band's coupling is the kinetic energy that the held neighbours would have as free masses, as a share of its own. It's stated from 4%, where the band is less sure, and the band is left out from 8%, or from 30% for a ligand's own motion. Some that are given still lie among the slab's own phonons, and would mix with them.", "assignments": "Our code makes the assignments, by each bond's share of the potential energy and the bends' kinetic energies. Shares are rough for bends, and for bonds in a ring or a bridge, so a name with a share under half is unsure too. “On” lists a group's bonded neighbours, and a dash says nothing of a bond's order. Symmetric and antisymmetric compare a bridge's bonds to like atoms, and otherwise the like bonds of the atom that is named first. A force constant is the Cartesian one between the bond's two atoms, along the bond, and not a valence one.", "intensities": "An intensity is the usual double-harmonic one, per mole of cells, for only the named directions of the field. The normal one is from the slope of the whole cell's dipole, so it includes the slab's screening, and is that for a field in the vacuum. That slope is found from the forces in fields of ±0.1 V/Å. The in-plane one sums both directions, from PBEsol's Born charges by perturbation theory, with no dipole correction. These are rough on so few k-points, and what their sum misses zero by is taken off the slab's own heavy atoms. ", "anharmonicity": "“With anharmonicity” is an estimate for stretches of H, which takes each bond as a Morse oscillator whose exponent is from DFT's forces at ±0.06 Å, with one exponent for all of a carbon's H. It's rough for hydrogen-bonded groups."}, "known_errors": ["Against 31 measured bands of groups on semiconductors, r²SCAN+rVV10's wavenumbers (with anharmonicity for stretches of H, and otherwise harmonic) are a median 0.6% off, or 12 cm⁻¹, with 12 too high. 30 are within 6%, and the worst is 7% off. Of 23 differences of 20 cm⁻¹ or more between like bands, 23 have the right sign, and their median error is 30%. That passed our marks, which were a median of 2.5%, nine in ten within 6%, four signs in five, and differences to 50%.", "Intensities weren't checked on surfaces. In 21 measured bands of 8 small gases, r²SCAN+rVV10's are a median 18% off, and lie between 0.7 and 1.6 times the measured ones, which are themselves unsure by 10 to 20%.", "On 10 structures, letting one more shell of atoms move moved the bands above 1200 cm⁻¹ by a median of under 0.1% (at most 0.9%), and moved or split the lower ones by a median 0.7% (at most 7.4%). The former's intensities of over 10 km/mol changed by a median of under 1% (at most 87%).", "On 10 structures, a cutoff of 800 eV with finer grids (or on a metal a finer k-mesh and semicore shells) moved the bands above 1200 cm⁻¹ by a median 0.4% (at most 0.9%), and moved or split the lower ones by a median 0.2% (at most 2.1%). The former's intensities of over 10 km/mol changed by a median 3% (at most 25%).", "Wavenumbers are unscaled, and are for this one structure at rest, with its periodic images moving in phase. Overtones, Fermi resonances, line widths, temperature, other conformers and sites, and coupling to groups that are held are all left out."], "before_the_step": {"moving_atoms": "Si₄H₄", "modes_given": "12 of 24", "bands": [{"assignment": "Si–H stretch of SiH on three Si", "at": "Si4 Si9 Si10 Si11", "modes": 4, "harmonic_per_cm": {"r²SCAN+rVV10": 2146, "rev-vdW-DF2": 2070, "PBEsol": 2082}, "range_per_cm": [2134, 2157], "with_anharmonicity_per_cm": 2065, "harmonic_with_D_per_cm": 1543, "bond_Å": {"r²SCAN+rVV10": 1.495, "rev-vdW-DF2": 1.508, "PBEsol": 1.509}, "force_constant_eV_per_Å2": 15.8}, {"assignment": "bend of SiH on three Si", "at": "Si4 Si9 Si10 Si11", "modes": 8, "harmonic_per_cm": {"r²SCAN+rVV10": 626, "rev-vdW-DF2": 603, "PBEsol": 589}, "range_per_cm": [605, 644], "harmonic_with_D_per_cm": 466}], "agreement": "rev-vdW-DF2's wavenumbers lie a mean 3.6% below r²SCAN+rVV10's. PBEsol's wavenumbers lie a mean 4.4% below r²SCAN+rVV10's.", "positions_Å": "Si4 1.95 2.67 13.61; Si9 7.69 -4.07 13.62; Si10 1.92 -2.72 13.64; Si11 5.77 -2.73 13.63; H75 1.90 3.56 14.81; H79 7.69 -4.96 14.83; H80 1.91 -1.87 14.87; H81 5.78 -1.86 14.84"}, "after_the_step": {"moving_atoms": "Si₇H₄Cl₄", "modes_given": "16 of 45", "bands": [{"assignment": "Si–H stretch of SiH on three Si", "at": "Si4 Si9 Si10 Si11", "modes": 4, "harmonic_per_cm": {"r²SCAN+rVV10": 2192, "rev-vdW-DF2": 2116, "PBEsol": 2118}, "range_per_cm": [2180, 2215], "with_anharmonicity_per_cm": 2114, "harmonic_with_D_per_cm": 1576, "bond_Å": {"r²SCAN+rVV10": 1.487, "rev-vdW-DF2": 1.5, "PBEsol": 1.503}, "force_constant_eV_per_Å2": 16.4}, {"assignment": "bend of SiH on three Si", "at": "Si4 Si9 Si10 Si11", "modes": 8, "harmonic_per_cm": {"r²SCAN+rVV10": 632, "rev-vdW-DF2": 609, "PBEsol": 592}, "range_per_cm": [600, 663], "harmonic_with_D_per_cm": 468}, {"assignment": "antisymmetric Si–Cl stretch of Cl on Si", "at": "Cl85 Cl86 Cl87", "modes": 2, "harmonic_per_cm": {"r²SCAN+rVV10": 564, "rev-vdW-DF2": 540, "PBEsol": 554}, "range_per_cm": [560, 567], "harmonic_with_D_per_cm": 564, "normal_intensity_km_per_mol": {"r²SCAN+rVV10": 0.0, "rev-vdW-DF2": 0.1, "PBEsol": 0.0}, "bond_Å": {"r²SCAN+rVV10": 2.047, "rev-vdW-DF2": 2.065, "PBEsol": 2.053}, "force_constant_eV_per_Å2": 14.5}, {"assignment": "symmetric Si–Cl stretch of Cl on Si", "at": "Cl85 Cl86", "share_percent": 53, "mixed_with": "Si–Si stretch of Si on three Cl and Si (23%)", "modes": 1, "harmonic_per_cm": {"r²SCAN+rVV10": 529, "rev-vdW-DF2": 509, "PBEsol": 520}, "harmonic_with_D_per_cm": 532, "bond_Å": {"r²SCAN+rVV10": 2.048, "rev-vdW-DF2": 2.066, "PBEsol": 2.054}, "force_constant_eV_per_Å2": 14.5}, {"assignment": "Si–Cl stretch of Cl on Si", "at": "Cl84", "share_percent": 67, "mixed_with": "motion of the slab's own bonds (17%)", "modes": 1, "harmonic_per_cm": {"r²SCAN+rVV10": 510, "rev-vdW-DF2": 491, "PBEsol": 502}, "harmonic_with_D_per_cm": 520, "normal_intensity_km_per_mol": {"r²SCAN+rVV10": 0.0, "rev-vdW-DF2": 0.0, "PBEsol": 0.0}, "bond_Å": {"r²SCAN+rVV10": 2.087, "rev-vdW-DF2": 2.105, "PBEsol": 2.092}, "force_constant_eV_per_Å2": 12.7}], "strongest_left_out_for_their_coupling": ["symmetric Si–Cl stretch of Cl on Si"], "agreement": "rev-vdW-DF2's wavenumbers lie a mean 3.8% below r²SCAN+rVV10's, and it agrees on the order of 5 of 5 pairs of bands 20 to 200 cm⁻¹ apart. PBEsol's wavenumbers lie a mean 2.9% below r²SCAN+rVV10's, and it agrees on the order of 5 of 5 pairs of bands 20 to 200 cm⁻¹ apart.", "positions_Å": "Si2 3.82 1.40 13.60; Si4 1.88 2.72 13.60; Si5 5.76 2.72 13.74; Si9 7.76 6.80 13.56; Si10 1.91 8.13 13.63; Si11 5.80 8.09 13.66; H75 1.83 3.63 14.77; H79 7.91 5.89 14.72; H80 1.82 8.96 14.86; H81 5.87 8.93 14.88; Si83 5.65 3.45 16.03; Cl84 3.82 0.13 15.26; Cl85 3.76 3.27 16.79; Cl86 6.84 2.15 17.07; Cl87 6.23 5.32 16.60"}, "difference_spectrum": {"about": "r²SCAN+rVV10's harmonic spectrum of the moving groups alone, after the step less before, for a field along the normal, with Gaussian lines 20 cm⁻¹ wide at half height. These are its largest peaks above 950 cm⁻¹ that come from the bands given, each as the km/mol of one line of the same height. A band that only shifts makes a loss beside a gain, though one of the two can be too low or too weak to be listed. Gases aren't included. Nor are any groups that were held, whose intensities can change by as much or more, as an adsorbate screens or turns them.", "peaks": [{"per_cm": 2214, "mostly": "Si–H stretch of SiH on three Si"}, {"per_cm": 2185, "mostly": "Si–H stretch of SiH on three Si"}, {"per_cm": 2154, "mostly": "Si–H stretch of SiH on three Si"}, {"per_cm": 2140, "mostly": "Si–H stretch of SiH on three Si"}], "held_groups": "By PBEsol's forces in fields of ±0.1 V/Å, and with each bond as a local mode, the held bonds' stretches' summed normal intensity goes from 44 to 23 km/mol for 6 Si–H."}, "run_times": ["r²SCAN+rVV10 relaxation in VASP, after a rough warm-up in PBEsol, 2 runs (82 to 87 atoms): 321 to 462 s each on 32 vCPUs (AMD EPYC, Intel Xeon).", "r²SCAN+rVV10 force constants and dipole derivatives by finite differences in VASP, after a rough warm-up in PBEsol, 6 runs (82 to 87 atoms): 2,949 to 7,710 s each on 32 vCPUs (AMD EPYC).", "r²SCAN+rVV10 forces in two fields along the normal in VASP, after a rough warm-up in PBEsol, 2 runs (82 to 87 atoms): 356 to 562 s each on 32 vCPUs (AMD EPYC).", "rev-vdW-DF2 relaxation in VASP, after a rough warm-up in PBEsol, 2 runs (82 to 87 atoms): 610 to 1,021 s each on 16 vCPUs (AMD EPYC).", "rev-vdW-DF2 force constants and dipole derivatives by finite differences in VASP, after a rough warm-up in PBEsol, 3 runs (82 to 87 atoms): 6,206 to 7,761 s each on 16 vCPUs (AMD EPYC).", "rev-vdW-DF2 forces in two fields along the normal in VASP, after a rough warm-up in PBEsol, 2 runs (82 to 87 atoms): 441 to 444 s each on 16 vCPUs (AMD EPYC).", "PBEsol relaxation in VASP, after a rough warm-up in PBEsol, 2 runs (82 to 87 atoms): 309 to 325 s each on 16 vCPUs (AMD EPYC).", "PBEsol force constants and dipole derivatives by finite differences in VASP, after a rough warm-up in PBEsol, 3 runs (82 to 87 atoms): 2,785 to 3,772 s each on 16 vCPUs (AMD EPYC).", "PBEsol Born charges by perturbation theory in VASP, after a rough warm-up in PBEsol, 2 runs (82 to 87 atoms): 1,009 to 1,225 s each on 16 vCPUs (AMD EPYC, Intel Xeon).", "PBEsol forces in two fields along the normal in VASP, after a rough warm-up in PBEsol, 2 runs (82 to 87 atoms): 242 to 360 s each on 16 vCPUs (AMD EPYC, Intel Xeon)."]}